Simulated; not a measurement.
{"formula": "AgTiVO5", "space_group": "C2/c", "property": "elastic stiffness", "method": {"name": "r²SCAN, from the stresses under small strains with the atoms relaxed, at 0 K", "program": "dft", "known_error": "In our tests of r²SCAN on semiconductors and insulators without moments, the bulk modulus was typically 6% from the measured one (167 crystals), and the shear modulus 4%, mostly too high (57)."}, "notes": ["The remaining notes are on the crystal's structure and ground state.", "r²SCAN puts Cu's and Ag's filled d levels too high, so such a compound's gap is typically 0.8 to 1.5 eV too narrow, and can close."], "caution": "Some of these results are doubtful; see the notes after them.", "structure": {"cell": {"a": 6.849, "b": 8.91, "c": 7.201, "beta": 113.61}, "sites": [["Ag", "4e", 0, 0.3223, 0.25], ["Ti", "4a", 0, 0, 0], ["V", "4e", 0, 0.6787, 0.25], ["O", "4e", 0, 0.061, 0.25], ["O", "8f", 0.0977, 0.2067, 0.6161], ["O", "8f", 0.1994, 0.4328, 0.9123]], "relaxed_in": "r²SCAN", "starting_structure": "a calculated one from the Alexandria database"}, "values": {"bulk_modulus_GPa": null, "shear_modulus_GPa": null, "young_modulus_GPa": null, "poisson_ratio": null, "elastically_stable": null, "elastic_constants_GPa": null, "density_g_per_cm3": 4.73}, "ground_state": {"method": "r²SCAN", "program": "dft", "energy_above_hull_meV_per_atom": 27, "magnetic_order": "none"}, "notes_on_the_results": {"notes": ["A strain of about 1% moves atoms by up to 0.24 Å, too far for the stresses to be taken as linear in it, so there are no reliable elastic constants. The crystal is very soft along that motion, or unstable. Atoms of the site O3, counting that element's sites in the structure's order, move furthest, one of them roughly along [01−1], under the strain ε₅ = −1.5%, ε₆ = +1.5% (x along a and y in the plane of a and b).", "A linear fit to the stresses all the same gives, in GPa, C₁₁ = 78.4, C₁₂ = 84.0, C₁₃ = 38.6, C₂₂ = 193, C₂₃ = 74.6, C₃₃ = 194, C₄₄ = 2.5, C₅₅ = 60.2, C₆₆ = −12.8, C₁₅ = 19.2, C₂₅ = 24.8, C₃₅ = −19.2, C₄₆ = −29.4 (atoms relaxed under strains of about 1%, x along a and y in the plane of a and b). By those the crystal would be mechanically unstable, but such a fit can't show that it is. These numbers may be far off, and don't count as results."]}, "run_times": {"this_property": ["r²SCAN relaxation in a fixed cell for the elastic constants, 8 runs (16 atoms, 100 k-points): from 14 s (5 steps) to 29 s (8 steps) on 16 vCPUs (AMD EPYC), summing to 2.8 min."]}}